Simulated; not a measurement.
{"defect": "a dangling bond on In, backed by two As and one O", "place": "0.5 Å into the InAs from interface 2, the lower cation-terminated (001) face of InAs under Al₂O₃", "stack": "Al₂O₃ on In-terminated InAs(001)", "series": ["the dangling bonds of one stack, in a stack of Al₂O₃ on In-terminated InAs(001)"], "model": "The clean cell has 256 atoms and is 12.2 × 12.2 Å in the plane. It repeats 16 Å of InAs and 13 Å of amorphous Al₂O₃, with no vacuum. The cell is a periodic stack of 16 Å of InAs(001), at its own r²SCAN lattice in the plane, and 13 Å of amorphous Al₂O₃, of about 3.2 g/cm³. The channel's two faces have 34 In–O and 2 In–H bonds. The film has just enough oxygen to close every shell. The learned potentials NEP89 and PET-MAD melted the film and cooled it over about 140 ps, with restraints that kept the faces' chosen bonds, the layers and a small dipole, and kept it from crystallising. It was chosen from several such quenches for a clean gap and a weak field in the channel, in r²SCAN. r²SCAN made and undid 24 defects in it, to let it settle, and relaxed its atoms and its period. A real interface has many local structures, and this is only one model.", "method": "Plane-wave PAW DFT in our DFT code, with waves that fade out about a cutoff of 510 eV and end at 561, the one k-point (¼, ¼, ¼) and 0.01 eV of Gaussian smearing. The meta-GGA r²SCAN and the screened hybrid HSE06 each relaxed all the atoms, at a fixed lattice. The learned potential PET-MAD, which knows no charge, relaxed 11 starts near this site and proposed 4 forms. Rough neutral single points, and then the relaxed states' orbitals, suggested which charges could be stable with the Fermi level between about -1.6 and 2.5 eV on HSE06's scale below. No charge past ±4 was tried, nor past ±2 in a cell that differs from the clean one only by an O atom or an added H. r²SCAN relaxed the likeliest forms, and some that were built by rule, with the charge +1, 0 or −1. HSE06 relaxed the lowest of them and further starts, with the charge +1, 0 or −1. Each charge's lowest state was then solved again, in every functional, with a free spin and a search for lower electronic states. A charge counts only if it stays at the defect. Its periodic images are removed by this study's own solution of Komsa and Pasquarello's model, with a Gaussian charge and a fitted dipole between layers of calculated permittivity, lined up at the far atoms. As a check, HSE06 relaxed each state again in a cell of twice the area, without that search. A layer's band edges are calculated apart, in the same functional on a k-mesh, and lined up by the potential at its inner atoms. They are the bulk material's, and lack a thin layer's confinement, though a monolayer's are those of the lone sheet. A crystal's have r²SCAN's shift from spin–orbit coupling, which nothing else has, and a glass's lie in the tails of its bands. No energy has vibrations or temperature.", "known_errors": "Against 10 measured levels of dangling bonds at Si and SiC under SiO₂, HSE06 was 0.58 eV off on average (28% of the gap). That failed our check, as it did no better between like cases than predicting no change. On Si its +1/0 levels were on average 0.31 eV too low (28%), and its 0/−1 levels 0.13 eV too high (12%). On SiC those of a C adatom over a second-layer C, which may not be the measured centre, were 2.01 eV too high (62%). Against 46 measured levels of main-group defects in bulk crystals, placed in the middle of such stacks' channels, HSE06 gave a value for 43, and was 0.13 eV off on average (7% of the gap). That missed our marks, but beat predicting no change between like cases. Against 24 measured levels of transition metals placed likewise, HSE06 was 0.18 eV off on average (13% of the gap). That passed our check. Against 9 measured levels in insulators, which are less surely assigned, HSE06 gave a value for 7, and was 0.54 eV off on average (8% of the insulator's calculated gap), mostly too low. That missed our marks, but beat predicting no change between like cases. Against 36 measured valence offsets at insulators, HSE06 was 0.73 eV off on average (36% of their size), mostly too low. That missed our marks, but beat predicting no change between like cases. HSE06's isotropic hyperfine couplings were a median of 22% from 9 measured ones. That missed our marks, but beat predicting no change between like cases. This stack's HSE06 barrier for holes from InAs into amorphous Al₂O₃, as a mean over its interfaces, is 0.59 eV (22%) under the median of 2 laboratories' measurements. This stack's HSE06 barrier for electrons from the valence edge of InAs into amorphous Al₂O₃, as a mean over its interfaces, is 0.10 eV (3%) under the median of 2 laboratories' measurements. A 4×4 k-mesh moved r²SCAN's formation energies of seven defects by up to 0.03 eV (about 1%) in a stack on Si that is 12 Å wide, and a Si vacancy's by 0.18 eV (about 5%) in one of 11 Å. The search for forms had one round unless the method says two, and it can miss a lower one, above all in a glass. After one round, a harder search put some charge over 0.1 eV lower in r²SCAN in 18 of 70 random defects, by 0.55 eV on average (19% of those formation energies) and up to 1.3. After two, a third round did so in 8 of 50 others, by 0.47 eV on average (23% of those formation energies) and up to 1.0. A state with fewer than two unpaired electrons had our DFT code's light search for lower electronic states, and its standard one lowered none of 180 such states. In 139 defects, VASP's r²SCAN levels on the same structures differed by 0.02 eV on average (0.8% of the first layer's HSE06 gap).", "notes": ["In r²SCAN charge +1 lies 0.58 eV lower, by its relaxation alone, once the defect has moved to a site nearby, which isn't counted here.", "In a cell of twice the area, charge −1 didn't stay at the defect or gave no result, so it may be bound only by the small cell.", "It was made by taking an H atom off, so its formation energy counts from the passivated site.", "At a level outside the gap of InAs, one of the two charges would in time give its carrier to those bands. It stays at the defect here, since this thin cell's gap is wider or its own atoms hold it."], "conventions": "Edges, levels and orbitals count from each functional's own valence edge of InAs, where that layer comes nearest to the defect. A formation energy has the Fermi level there, and exchanges atoms with H₂ molecules. Atoms keep their numbers in the clean stack. The near atoms' places count from the defect's centre, with z across the layers. Each is at its periodic image nearest that, so a bond may cross the cell's edge. An IAO charge is an atom's charge in our DFT code's intrinsic atomic orbitals. A distortion includes any shift of whole layers against each other, which so small a cell can exaggerate.", "the_site_in_the_clean_stack_in_HSE06": {"atoms": [{"atom": "H112", "bonds_angstrom": ["In 1.701"], "iao_charge": -0.14}, {"atom": "In8", "bonds_angstrom": ["H 1.701", "O 2.126", "As 2.603", "As 2.613"], "bond_angles_degrees": [89.3, 104.7, 106.3, 109.3, 120.0, 127.3], "iao_charge": 0.56}]}, "band_edges_eV": {"HSE06": {"InAs": {"valence": 0.0, "conduction": 0.25}, "amorphous Al₂O₃": {"valence": -1.83, "conduction": 3.61}}, "HISS": {"InAs": {"valence": 0.0, "conduction": 0.55}, "amorphous Al₂O₃": {"valence": -2.34, "conduction": 4.17}}, "TASK": {"InAs": {"valence": 0.0, "conduction": 0.57}, "amorphous Al₂O₃": {"valence": -1.36, "conduction": 4.76}}, "r²SCAN": {"InAs": {"valence": 0.0, "conduction": -0.02}, "amorphous Al₂O₃": {"valence": -1.25, "conduction": 3.12}}}, "lowest held charges as the Fermi level rises through the gap of InAs": {"HSE06": ["+1"], "HISS": ["+1"], "TASK": ["+1"], "r²SCAN": ["+1"]}, "charge_transition_levels": [{"charges": "+1/0", "eV": {"HSE06": 1.07, "HISS": 1.22, "TASK": 1.01, "r²SCAN": 0.8}, "against InAs": {"over the conduction edge": ["HSE06", "HISS", "TASK", "r²SCAN"]}, "in_HSE06": {"both_charges_can_be_the_lowest": true, "mass_weighted_distortion_angstrom_root_u": 7.5, "from the edges of InAs, eV": {"over_valence": 1.07, "under_conduction": -0.83}, "from the edges of amorphous Al₂O₃, eV": {"over_valence": 2.9, "under_conduction": 2.54}, "at the fixed atoms of charge 0": {"vertical_level_eV": 0.57, "relaxation_energy_eV": 0.5}, "eV in a cell of twice the area": 1.08}}, {"charges": "0/−1", "eV": {"HSE06": 1.31, "HISS": 1.55, "TASK": 1.6}, "against InAs": {"over the conduction edge": ["HSE06", "HISS", "TASK"]}, "in_HSE06": {"both_charges_can_be_the_lowest": true, "note": "The two charges differ in their bonds, so the distortion and any relaxation energy include that rebonding, which may have a barrier.", "from the edges of InAs, eV": {"over_valence": 1.31, "under_conduction": -1.06}, "from the edges of amorphous Al₂O₃, eV": {"over_valence": 3.13, "under_conduction": 2.31}, "at the fixed atoms of charge −1": {"vertical_level_eV": 0.92, "relaxation_energy_eV": 0.39}}}], "U = E(q+1) + E(q−1) − 2E(q), in eV, by q": {"0": {"HSE06": 0.23, "HISS": 0.34, "TASK": 0.59}}, "charge_states": [{"charge": "+1", "formation_energy_eV": {"HSE06": -0.88, "HISS": -0.85, "r²SCAN": -0.68}, "in_HSE06": {"net_spin_moment_mu_B": 0, "atoms": [{"atom": "In8", "bonds_angstrom": {"O103": 2.065, "As16": 2.546, "As13": 2.553}, "bond_angles_degrees": [95.5, 120.7, 126.4], "iao_charge": 0.71, "iao_charge_in_the_clean_stack": 0.56}], "largest_move_of_a_host_atom_angstrom": {"within 5 Å": 0.33, "beyond": 0.18}, "included_correction_for_periodic_images_eV": 0.07, "near_atoms_angstrom": {"In8": [-0.1, 0.22, 0.54], "O103": [-0.85, 1.92, -0.36], "As13": [-1.47, -1.62, 1.66], "As16": [1.77, 1.4, 1.79], "O202": [-0.09, 1.25, -2.74], "O138": [1.03, -2.69, -1.31], "Al248": [0.25, 2.78, -1.53], "O242": [2.49, -0.1, -2.18], "Al182": [2.0, -1.77, -2.45], "O165": [-1.61, -1.16, -3.1], "Al160": [1.6, 1.11, -3.27], "In7": [-2.72, 2.69, 0.15], "Al122": [-1.54, 0.61, -3.51], "O201": [1.86, 2.65, -2.36], "O104": [1.12, 3.95, -0.31], "O186": [-3.0, 1.1, -2.72], "In3": [2.96, 3.03, 0.11]}}, "change of HSE06's formation energy in a cell of twice the area, eV": -0.02}, {"charge": "0", "formation_energy_eV": {"HSE06": 0.19, "HISS": 0.37, "r²SCAN": 0.12}, "in_HSE06": {"net_spin_moment_mu_B": 1, "atoms": [{"atom": "In8", "bonds_angstrom": {"O103": 2.156, "As13": 2.675, "As16": 2.678}, "bond_angles_degrees": [84.5, 100.1, 114.8], "iao_charge": 0.51, "iao_charge_in_the_clean_stack": 0.56}], "largest_move_of_a_host_atom_angstrom": {"within 5 Å": 0.26, "beyond": 0.11}, "hirshfeld_spins": {"In8": 0.39, "As13": 0.1, "As16": 0.08}, "hyperfine_couplings_MHz": [{"atom": "In8", "isotope": "In-115", "isotropic": 5903.7, "principal_values": [5812.5, 5819.3, 6079.2]}, {"atom": "As13", "isotope": "As-75", "isotropic": 310.6, "principal_values": [277.7, 282.0, 372.2]}, {"atom": "As16", "isotope": "As-75", "isotropic": 213.6, "principal_values": [185.2, 189.2, 266.3]}, {"atom": "In23", "isotope": "In-115", "isotropic": 156.2, "principal_values": [146.0, 148.3, 174.5]}], "localised_orbitals": [{"eV": 0.69, "spin": "up", "filling": 1.0, "share_on_the_near_atoms": 0.7, "largest_shares": {"In8": 0.33, "As13": 0.11, "As16": 0.1}}, {"eV": 1.94, "spin": "down", "filling": 0.0, "share_on_the_near_atoms": 0.45, "largest_shares": {"In8": 0.21, "As13": 0.07, "As16": 0.06}}], "included_correction_for_periodic_images_eV": 0.0, "near_atoms_angstrom": {"In8": [0.0, 0.0, 0.0], "O103": [-0.83, 1.96, -0.37], "As13": [-1.4, -1.5, 1.71], "As16": [1.61, 1.29, 1.71], "O202": [-0.11, 1.22, -2.76], "Al248": [0.26, 2.8, -1.52], "O138": [1.09, -2.75, -1.34], "O242": [2.51, -0.1, -2.22], "Al182": [2.02, -1.77, -2.46], "O165": [-1.62, -1.18, -3.12], "In7": [-2.67, 2.67, 0.16], "Al160": [1.59, 1.1, -3.28], "Al122": [-1.55, 0.59, -3.52], "O201": [1.84, 2.65, -2.4], "O104": [1.18, 3.96, -0.33], "In3": [2.95, 2.95, 0.24], "O186": [-3.02, 1.08, -2.74]}}, "change of HSE06's formation energy in a cell of twice the area, eV": -0.01}, {"charge": "−1", "formation_energy_eV": {"HSE06": 1.5, "HISS": 1.92}, "in_HSE06": {"net_spin_moment_mu_B": 0, "atoms": [{"atom": "In8", "bonds_angstrom": {"O103": 2.263, "As13": 2.782, "As16": 2.824}, "bond_angles_degrees": [77.8, 86.6, 105.6], "iao_charge": 0.35, "iao_charge_in_the_clean_stack": 0.56}], "new_bonds_angstrom": {"O186–Al255": 2.19}, "largest_move_of_a_host_atom_angstrom": {"within 5 Å": 0.61, "beyond": 0.19}, "localised_orbitals": [{"eV": 0.94, "spin": "both", "filling": 1.0, "share_on_the_near_atoms": 0.66, "largest_shares": {"In8": 0.3, "As13": 0.1, "As16": 0.08}}], "included_correction_for_periodic_images_eV": 0.03, "near_atoms_angstrom": {"In8": [-0.01, -0.16, -0.32], "O103": [-0.87, 1.93, -0.43], "As16": [1.48, 1.19, 1.66], "As13": [-1.34, -1.41, 1.77], "O202": [-0.22, 1.23, -2.86], "Al248": [0.24, 2.81, -1.51], "O138": [1.19, -2.86, -1.38], "O242": [2.55, -0.07, -2.31], "Al182": [2.05, -1.75, -2.46], "O165": [-1.66, -1.2, -3.16], "In7": [-2.66, 2.67, 0.19], "Al160": [1.49, 1.08, -3.3], "O201": [1.77, 2.62, -2.46], "Al122": [-1.65, 0.55, -3.61], "In3": [2.93, 2.86, 0.31], "O104": [1.19, 3.93, -0.34], "O186": [-3.27, 0.95, -3.03]}}}], "charges_tried_and_not_held": {"r²SCAN": {"−1": "the charge or a change of bonds went elsewhere in the stack"}}, "agreement_of_the_functionals": {"formation_energies_of_one_sign": "3 of 3"}, "run_times": ["r²SCAN relaxation in our DFT code, 8 runs (255 to 256 atoms): 126 to 682 s each on 16 vCPUs (AMD EPYC, Intel Xeon).", "search of the defect's forms with the learned potential PET-MAD (255 atoms): 237 s on 16 vCPUs (AMD EPYC).", "r²SCAN single point with a search for lower states in our DFT code, 3 runs (255 to 256 atoms): 117 to 173 s each on 32 vCPUs (AMD EPYC, Intel Xeon).", "r²SCAN rough single points on the proposed forms in our DFT code (255 atoms): 367 s on 16 vCPUs (Intel Xeon).", "HSE06 relaxation in our DFT code, 4 runs (256 to 511 atoms): 28 to 124 s each on one H100.", "HSE06 single point with a search for lower states in our DFT code (256 atoms): 52 s on one H200.", "HSE06 relaxation in our DFT code, 3 runs (255 atoms): 383 to 928 s each on 32 vCPUs (AMD EPYC).", "HSE06 single point with a search for lower states in our DFT code, 5 runs (255 atoms): 993 to 3,770 s each on 32 vCPUs (AMD EPYC, Intel Xeon).", "HISS single point with a search for lower states in our DFT code, 3 runs (255 atoms): 1,547 to 1,790 s each on 32 vCPUs (AMD EPYC, AMD EPYC 9755).", "HISS single point with a search for lower states in our DFT code (256 atoms): 79 s on one H200.", "TASK single point with a search for lower states in our DFT code, 4 runs (255 to 256 atoms): 122 to 369 s each on 32 vCPUs (AMD EPYC, AMD EPYC 9755, Intel Xeon).", "HSE06 relaxation in our DFT code (512 atoms): 60 s on one H200."]}